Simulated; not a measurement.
{"material": "amorphous Si₅₁Ge₂₅Sr₂₄ oxide", "family": "silicate glasses and oxynitrides", "design": {"base": "Si", "second": "Sr", "second_percent": 24, "third": "Ge", "third_percent": 25, "fourth": null, "fourth_percent": 0, "nitrogen": 0}, "nominal_atomic_percent": {"Ge": 9.06, "O": 63.77, "Si": 18.48, "Sr": 8.7}, "method": "One cell of this glass, which learned potentials quenched from the melt and DFT then relaxed. One cell's values scatter about the glass's. Springs kept the hot anions from pairing. So fast a quench leaves more disorder than a real glass has, and the composition may really crystallise or unmix. VASP then calculated the cells in r²SCAN+rVV10 at one k-point, without spin. A cell counts as relaxed if no force is over 0.15 eV/Å. A learned potential proposes how the ions follow a strain or a field, and directions in which it slides are pinned. That can leave one cell's modulus a fifth too high. The moduli are Voigt's averages, an upper bound. Neighbours are counted within 1.32 times the cation's usual distance to its three nearest anions, and their means are over the cations. The mean bond length averages each kind of bond's median. The formation energy is from the elements' crystals and molecules, whose runs had their own cutoff and k-meshes, with no correction. The electrons' responses are plain r²SCAN's. The spectrum is of independent electrons on a finer mesh, with the empty bands raised by HSE06's shift. Tauc's line is fitted where α is 30,000 to 200,000 per cm, and no gap is given where it ends well below the cells' lowest transitions. The index is at 633 nm, from ε∞ in a finite field, with that spectrum's dispersion.", "check_against_measurements": {"summary": "Against measurements on dense films and bulk glasses of oxides and oxynitrides, this method's mean error, and its root-mean-square error in a change, were: density 1% low and 5% (45 cases); Young's modulus 18% low and 21% (29 cases); index 1% high and 3% (34 cases); dielectric constant κ 3% low and 37% (76 cases); Tauc gap 13% low and 23% (31 cases, and 1 with no value). Over amorphous materials of all sorts, they were 1% high and 2% for 50 bond lengths, and 1% high and 13% for 53 coordination numbers. No formation energy or thermal conductivity was compared.", "properties": {"density": {"bar": "met", "least_change_taken_as_resolved": "12%"}, "Young's modulus": {"bar": "missed, with an error in a change of 21% (23% among films), against a bar of 11% and 64% for predicting no change", "least_change_taken_as_resolved": "26%"}, "refractive index": {"bar": "missed, with an error in a change of 4.1% among films, against a bar of 3.5% and 19% for predicting no change", "least_change_taken_as_resolved": "7%"}, "dielectric constant κ": {"bar": "missed, with an error in a change of 37% (45% among films), against a bar of 15% and 90% for predicting no change", "least_change_taken_as_resolved": "45%"}, "Tauc gap": {"bar": "missed, with an error in a change of 23%, against a bar of 9% and 39% for predicting no change", "least_change_taken_as_resolved": "26%"}, "mean bond length": {"bar": "missed, with an error in a change of 2.7% among films, against a bar of 2% and 22% for predicting no change", "least_change_taken_as_resolved": "4%"}, "mean coordination number": {"bar": "missed, with an error in a change of 13% (15% among films), against a bar of 10% and 69% for predicting no change", "least_change_taken_as_resolved": "17%"}}}, "atoms_in_the_cell": {"Ge": 9, "O": 62, "Si": 18, "Sr": 8}, "density_g_per_cm3": 3.293, "youngs_modulus_gpa": 62.714, "mean_coordination": 4.657, "mean_bond_length_angstrom": 1.961, "formation_energy_ev_per_atom": -2.732, "bulk_modulus_gpa": 46.284, "shear_modulus_gpa": 24.61, "failures": [], "structure_from_the_learned_potential": {"cubic_cell_side_angstrom": 11.382, "positions_angstrom": {"Ge": [[7.921, 3.257, 9.61], [9.587, 3.265, 5.408], [5.98, 5.318, 3.836], [0.037, 11.003, 7.502], [7.399, 10.845, 0.768], [9.544, 7.874, 10.145], [7.59, 5.707, 6.454], [9.141, 0.352, 9.595], [0.298, 3.621, 3.268]], "O": [[0.295, 1.868, 3.382], [3.264, 9.575, 9.801], [6.023, 5.61, 5.585], [8.261, 3.118, 0.001], [3.981, 11.251, 4.38], [3.043, 4.812, 10.396], [8.056, 2.187, 2.326], [6.076, 1.428, 4.069], [6.436, 9.538, 0.385], [9.607, 6.131, 10.433], [1.373, 9.907, 7.701], [3.075, 10.466, 0.821], [10.226, 4.293, 4.107], [10.421, 5.997, 7.799], [8.52, 1.977, 4.865], [3.665, 2.478, 4.133], [7.964, 8.184, 9.528], [8.062, 10.735, 2.421], [8.621, 4.236, 6.438], [4.569, 1.529, 6.377], [1.144, 7.44, 6.985], [2.442, 4.221, 7.92], [7.616, 9.004, 7.046], [10.257, 0.021, 3.604], [0.843, 1.131, 8.046], [1.472, 0.322, 4.969], [7.638, 10.759, 9.074], [6.207, 3.395, 9.396], [2.774, 3.706, 1.831], [3.507, 8.152, 7.7], [0.483, 4.982, 9.742], [10.195, 10.652, 8.684], [8.571, 9.558, 4.75], [6.66, 6.341, 2.647], [2.074, 9.903, 3.102], [1.744, 4.203, 4.139], [8.917, 11.35, 11.327], [10.658, 11.191, 5.98], [11.209, 3.945, 1.646], [5.932, 3.507, 1.301], [2.984, 7.852, 1.529], [10.639, 1.442, 10.184], [9.665, 8.665, 0.28], [8.382, 6.968, 5.479], [5.621, 9.41, 8.609], [1.495, 0.115, 10.45], [11.013, 2.263, 5.725], [10.961, 8.099, 9.124], [4.051, 0.695, 10.195], [0.739, 9.163, 1.043], [2.589, 9.278, 5.515], [10.077, 8.962, 2.782], [9.438, 3.943, 9.081], [4.262, 5.017, 3.619], [4.714, 7.3, 9.923], [6.537, 1.033, 0.535], [7.108, 3.94, 3.89], [10.972, 6.798, 1.651], [1.638, 2.683, 9.992], [7.141, 5.918, 8.059], [10.166, 8.435, 6.618], [8.205, 1.68, 8.878]], "Si": [[10.329, 5.247, 9.255], [7.245, 9.282, 8.591], [4.297, 8.571, 9.086], [7.359, 2.354, 3.811], [3.038, 10.936, 10.641], [3.194, 3.834, 3.346], [0.789, 1.342, 9.675], [9.21, 10.164, 3.404], [11.033, 7.493, 7.601], [11.238, 0.802, 4.722], [7.09, 2.5, 1.003], [2.274, 9.277, 1.615], [10.774, 8.36, 1.459], [2.53, 10.535, 4.488], [8.679, 8.495, 5.953], [1.921, 4.22, 9.418], [4.625, 1.308, 4.799], [2.174, 8.707, 6.962]], "Sr": [[4.832, 5.375, 8.448], [5.322, 7.586, 0.911], [4.066, 2.79, 0.039], [9.054, 5.366, 2.028], [1.635, 5.761, 0.862], [2.153, 2.564, 6.318], [10.36, 1.484, 1.289], [5.742, 0.914, 8.489]]}}, "structure_relaxed_by_dft": {"cubic_cell_side_angstrom": 11.288, "positions_angstrom": {"Ge": [[7.699, 3.515, 9.298], [9.592, 3.129, 5.25], [6.014, 5.268, 4.017], [0.002, 10.894, 7.444], [7.282, 10.865, 0.75], [9.427, 7.851, 10.045], [7.686, 5.443, 6.595], [8.966, 0.529, 9.451], [0.378, 3.532, 3.139]], "O": [[0.419, 1.772, 3.297], [3.146, 9.423, 9.901], [6.069, 5.426, 5.828], [8.039, 3.373, 11.129], [4.036, 11.074, 4.235], [3.051, 4.805, 10.241], [8.074, 2.326, 2.176], [6.082, 1.36, 3.854], [6.322, 9.532, 0.407], [9.477, 6.102, 10.338], [1.344, 9.799, 7.697], [2.935, 10.496, 0.926], [10.18, 4.178, 3.951], [10.231, 6.007, 7.734], [8.525, 1.844, 4.699], [3.662, 2.387, 3.901], [7.854, 8.117, 9.362], [8.02, 10.731, 2.388], [8.74, 4.053, 6.405], [4.565, 1.528, 6.18], [1.083, 7.375, 6.873], [2.425, 4.201, 7.784], [7.42, 9.043, 6.988], [10.261, 11.212, 3.522], [0.849, 1.115, 7.949], [1.564, 0.268, 4.956], [7.467, 10.772, 9.04], [5.908, 3.296, 9.373], [2.896, 3.92, 1.778], [3.403, 7.968, 7.814], [0.522, 5.068, 9.615], [9.983, 10.646, 8.564], [8.419, 9.437, 4.7], [6.661, 6.34, 2.854], [2.024, 9.66, 3.189], [1.77, 4.135, 4.083], [8.777, 0.079, 11.186], [10.621, 11.017, 5.872], [11.213, 3.81, 1.5], [5.868, 3.61, 1.383], [2.974, 7.817, 1.467], [10.491, 1.507, 10.04], [9.516, 8.638, 0.278], [8.27, 6.865, 5.725], [5.467, 9.367, 8.606], [1.373, 0.14, 10.405], [11.012, 2.164, 5.621], [10.874, 8.085, 9.066], [3.925, 0.681, 10.096], [0.671, 9.111, 1.079], [2.741, 9.191, 5.597], [9.897, 8.783, 2.778], [9.475, 3.843, 9.046], [4.285, 4.968, 3.876], [4.757, 7.211, 9.957], [6.43, 1.158, 0.517], [7.099, 3.865, 3.999], [10.857, 6.694, 1.548], [1.596, 2.706, 9.883], [7.293, 5.202, 8.287], [10.019, 8.465, 6.617], [8.004, 1.827, 8.689]], "Si": [[10.242, 5.207, 9.18], [7.091, 9.302, 8.55], [4.217, 8.47, 9.164], [7.36, 2.31, 3.674], [2.918, 10.861, 10.619], [3.249, 3.859, 3.313], [0.738, 1.374, 9.564], [9.11, 10.051, 3.375], [10.902, 7.477, 7.538], [11.242, 0.716, 4.636], [7.016, 2.647, 0.902], [2.214, 9.209, 1.643], [10.624, 8.258, 1.443], [2.6, 10.371, 4.49], [8.523, 8.459, 5.974], [1.905, 4.221, 9.287], [4.639, 1.259, 4.604], [2.163, 8.597, 6.977]], "Sr": [[4.717, 5.316, 8.394], [5.342, 7.516, 1.056], [4.08, 2.804, 0.001], [9.002, 5.152, 1.757], [1.669, 5.785, 0.764], [2.197, 2.523, 6.196], [10.407, 1.289, 1.243], [5.599, 0.99, 8.375]]}}, "run_times": ["melt and quench on the learned potential PET-MAD-S 1.6 (with VASP's single points, to correct its pressure), 6 runs (97 to 102 atoms): 9,012 to 10,513 s each on 4 vCPUs (AMD EPYC).", "r²SCAN+rVV10 relaxation in VASP, 6 runs (97 to 102 atoms): 497 to 3,884 s each on 16 vCPUs (AMD EPYC, Intel Xeon).", "r²SCAN response to a field in VASP, 4 runs (97 to 102 atoms): 1,805 to 3,450 s each on 16 vCPUs (AMD EPYC).", "r²SCAN+rVV10 force constants in VASP, 4 runs (97 to 102 atoms): 1,348 to 2,225 s each on 16 vCPUs (AMD EPYC, Intel Xeon).", "r²SCAN+rVV10 elastic constants in VASP, 6 runs (97 to 102 atoms): 1,607 to 2,776 s each on 16 vCPUs (AMD EPYC, Intel Xeon).", "HSE06 levels in VASP, 4 runs (97 to 102 atoms): 218 to 269 s each on 16 vCPUs (AMD EPYC, Intel Xeon).", "r²SCAN optical spectrum in VASP, 4 runs (97 to 102 atoms): 637 to 1,315 s each on 16 vCPUs (AMD EPYC)."]}